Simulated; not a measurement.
{"molecule": "GaCl3(SMe2)", "what": "The cross section and rate for the ionisation of trichloro(dimethyl sulfide)gallium by electrons, with its polarisability, in the gas", "formula": "C2H6Cl3GaS", "ligands": {"SMe2": "dimethyl sulfide"}, "about": "Each species is calculated as one molecule in vacuum, in its lowest form found. Molecules are chosen to fill series, and some have never been made.", "series": ["The ions of MCl3(SMe2), in the gas", "The ions of Ga(SMe2)X3, in the gas", "The ions of GaCl3L (L neutral), in the gas"], "method": {"structure": "The lowest form found of the neutral, a singlet, from starts that the learned potential OrbMol-v2 proposed. It was relaxed in ωB97X-D3(BJ), in PySCF.", "cross_section": "The binary-encounter-Bethe (BEB) model of Kim and Rudd (Phys. Rev. A 50, 3954), a formula with no fitted constant, on the binding and kinetic energies of Hartree–Fock orbitals from PySCF 2.15.1. Those are in def2-TZVP. The level with the largest share (95%) of the orbital that ωB97X-D3(BJ)'s ion lacks is moved to ωB97M-V's vertical ionisation energy, as is any that lies above that, and the others keep Hartree–Fock's energies, which are often too deep. The rates depend strongly on those levels, so they're rougher than the peak. It's the total over all the ions that a collision gives, but leaves out excitation followed by autoionisation. Orbitals of like energies are listed together. Atoms beyond Ne have that basis uncontracted, and SBKJC core potentials, after Huo and Kim (Chem. Phys. Lett. 319, 576). Ionisation from those cores is left out.", "on_G₀W₀'s_levels": "The same sum, on ωB97X-D3(BJ)'s orbitals in that basis, with their binding energies from PySCF's G₀W₀ (density-fitted, by analytic continuation), and with no level moved. Each estimates a band of the photoelectron spectrum, without spin–orbit coupling, though beyond about 20 eV a real band often breaks up into satellites. Levels that DFT puts deeper than 40 eV only keep DFT's energies, and are marked so. A level's make-up is Löwdin's, in the free atoms' orbitals.", "dipole_and_polarisability": "ωB97M-V without its VV10 term, in PySCF, with all electrons in x2c-TZVPPall and diffuse functions. The polarisability is the electronic part alone, from the dipole in small static fields."}, "checks_against_measurements": ["On 13 measured peak cross sections of main-group molecules (etchants, CO2 and halides of Si, Ga, Ge and Sn), BEB on Hartree–Fock's levels is off by a mean of 1.54 Å² (20.6%), and it misses the limits that were set beforehand (20% in values, 50% in their differences, and 85% of those with the right sign). Its mean signed error is -9.8%, and its largest is 3.71 Å². Its differences between related molecules are 38% off, and 10 of the 11 that are clearly not zero have the right sign. On those 13, BEB on G₀W₀'s levels is off by 22.7%, and misses the limits too. On 7 more (alcohols, oxides of nitrogen and C2H2), which are too few to judge, the two are off by 12.5% and 20.6%, or 16.1% and 19.5% with a rough value for SiMe4.", "The rates, and the cross sections away from the peak, aren't checked.", "On 240 measured photoelectron bands up to 20 eV, of 50 small closed-shell molecules with no metal (matched in order), G₀W₀ is off by a mean of 0.24 eV (1.6%) and at most 1.0 eV, which passes the limit of 3% that was set beforehand. On 58 measured first bands of closed shells, many with heavy atoms, G₀W₀ is off by a mean of 0.15 eV (1.3%) and at most 0.5 eV, which passes the limit of 3% that was set beforehand. Radicals' aren't checked.", "On 16 measured polarisabilities (of hydrides, halides, three metallocenes and OsO4), ωB97M-V is off by a mean of 0.31 Å³ (3.6%), which passes the limit of 6% that was set beforehand, as do its trends. It had no case like this one, so this counts as unchecked."], "vertical_ionisation_energy_eV": {"ωB97M-V": 10.52, "PBE0-D3(BJ)": 10.15, "r²SCAN-D4": 9.86, "B2GP-PLYP-D3(BJ)": 10.49, "CCSD(T)": 10.65}, "Hartree–Fock_orbitals_[binding_eV,kinetic_eV,electrons]": [[11.5, 27.0, 2, "moved to the ionisation energy"], [12.0, 25.0, 4], [12.1, 26.4, 2], [12.3, 25.4, 4], [12.7, 23.8, 2], [13.6, 24.7, 4], [14.2, 24.1, 2], [15.1, 29.1, 2], [16.4, 23.4, 2], [16.8, 27.1, 2], [17.2, 26.1, 2], [17.8, 24.0, 2], [18.3, 22.0, 2], [23.7, 27.0, 2], [27.3, 34.2, 2], [28.6, 29.4, 4], [29.2, 23.7, 2], [31.0, 22.8, 2], [33.5, 343.1, 10], [124.6, 166.7, 6], [180.5, 88.5, 2], [307.5, 435.9, 4]], "BEB_cross_section_Å²": {"12 eV": 0.205, "15 eV": 2.37, "20 eV": 7.03, "30 eV": 13.6, "50 eV": 19.1, "70 eV": 20.2, "100 eV": 19.6, "200 eV": 15.5, "500 eV": 9.14, "1000 eV": 5.59}, "its_peak": {"eV": 73, "Å²": 20.2}, "BEB_rate_coefficient_for_Maxwellian_electrons_m³_per_s": {"kT = 2 eV": {"value": 3.2e-16, "with_the_methods'_highest_and_lowest_ionisation_energies": [3.1e-16, 3.7e-16]}, "kT = 3 eV": {"value": 3.2e-15, "with_the_methods'_highest_and_lowest_ionisation_energies": [3.2e-15, 3.5e-15]}, "kT = 5 eV": {"value": 2.4e-14, "with_the_methods'_highest_and_lowest_ionisation_energies": [2.4e-14, 2.5e-14]}, "kT = 10 eV": {"value": 1.3e-13, "with_the_methods'_highest_and_lowest_ionisation_energies": [1.3e-13, 1.4e-13]}}, "on_G₀W₀'s_levels": {"G₀W₀_levels_[binding_eV,kinetic_eV,electrons,make-up]": [[10.8, 28.6, 2, "47% S 3p, 44% Cl 3p"], [11.1, 24.3, 2, "100% Cl 3p"], [11.4, 27.1, 6, "98% Cl 3p"], [11.6, 27.2, 2, "98% Cl 3p"], [12.0, 24.0, 2, "47% Cl 3p, 29% S 3p"], [12.8, 25.7, 4, "80% Cl 3p"], [13.4, 25.1, 2, "30% S 3p, 28% Cl 3p"], [14.3, 29.9, 2, "56% C 2p, 23% H 1s"], [15.4, 24.6, 2, "41% Cl 3p"], [15.7, 27.5, 2, "59% C 2p, 34% H 1s"], [16.1, 26.5, 2, "54% C 2p, 23% H 1s"], [16.8, 23.0, 4, "48% C 2p, 22% H 1s"], [21.2, 29.6, 2, "26% S 3s, 25% H 1s"], [24.1, 81.9, 4, "69% Cl 3s"], [24.2, 37.0, 2, "51% C 2s, 33% H 1s"], [24.7, 84.7, 2, "64% Cl 3s"], [26.9, 41.3, 2, "38% S 3s, 26% C 2s"], [27.1, 275.3, 6, "79% Ga 3d"], [27.1, 352.6, 4, "99% Ga 3d"], [106.4, 165.5, 6, "100% Ga 3p", "DFT's"], [157.3, 87.8, 2, "100% Ga 3s", "DFT's"], [281.4, 435.5, 4, "99% C 1s", "DFT's"]], "BEB_cross_section_Å²": {"12 eV": 0.472, "15 eV": 3.27, "20 eV": 8.58, "30 eV": 15.8, "50 eV": 21.4, "70 eV": 22.4, "100 eV": 21.6, "200 eV": 17.0, "500 eV": 10.0, "1000 eV": 6.15}, "its_peak": {"eV": 70, "Å²": 22.4}, "BEB_rate_coefficient_for_Maxwellian_electrons_m³_per_s": {"kT = 2 eV": 4.4e-16, "kT = 3 eV": 4.2e-15, "kT = 5 eV": 3e-14, "kT = 10 eV": 1.6e-13}, "agreement": "Its first level, at 10.82 eV, is 3% above ωB97M-V's vertical ionisation energy without its spin–orbit shift. Its peak is 10% above that on Hartree–Fock's levels, and its rate at kT = 3 eV is 31% above theirs."}, "in_ωB97M-V": {"dipole_moment_D": 6.34, "mean_polarisability_Å³": 17.2}, "atoms_in_ωB97X-D3(BJ)_Å": "Ga 0.000 0.000 0.000; Cl 0.824 1.840 -0.781; Cl -1.988 -0.457 -0.676; Cl 0.522 -0.424 2.041; C 1.071 -1.089 -2.853; S 1.273 -1.652 -1.160; C 2.939 -1.104 -0.781; H 1.299 -0.017 -2.922; H 0.020 -1.261 -3.119; H 1.724 -1.677 -3.511; H 3.656 -1.690 -1.372; H 3.096 -1.290 0.290; H 3.038 -0.030 -0.988", "run_times": ["ωB97X-D3(BJ) relaxations of a neutral species, with its vibrations, and its single points in four functionals and with spin–orbit coupling, and its ions at that structure, its Hartree–Fock orbitals and its dipole in small fields, in PySCF (13 atoms): 645 s on 8 vCPUs (Intel Xeon).", "ωB97X-D3(BJ) single points of a neutral and its cation, with the neutral's Hartree–Fock orbitals and G0W0 levels, in PySCF (13 atoms): 385 s on 8 vCPUs (AMD EPYC)."]}